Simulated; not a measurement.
{"formula": "Y5Zn2Sb", "space_group": "I4/mcm", "property": "orbital make-up of the electronic states", "method": {"name": "r²SCAN, with Löwdin's projections of the states", "program": "our DFT code", "known_error": "In our tests on 61 crystals, our DFT code and VASP agreed within 0.05 eV on a centre and 1 point on a share nine times in ten, but another choice of orbitals often changes a share by 10 to 60% of itself, and typically moves a centre by 0.1 eV, or by 0.3 for an early metal's d and 0.7 for a metal's p."}, "notes": ["Our DFT code projects the states on free atoms' orbitals, made orthogonal by Löwdin's method, and our own script averages over energy, so counts and shares are approximate.", "A shell's centre is the mean energy of the middle 80% of its filled states, over all its element's atoms, and its marks are the means around their 10% and 90% points. Its count includes its share of the bonds, so a formally empty shell has one too.", "In our tests against measurement (in arXiv:1505.05245 and arXiv:2007.11150), r²SCAN put the d states of Zn and Cd 1.6 to 3.2 eV too high.", "Energies are from the Fermi level, and states are counted down to −17 eV. A shell may have gaps between its marks, so its centre is a mean and needn't be a level. Weight in a distant band can pull a mark far out, and the centre too.", "Densities of states are of both spins, and are converged to about 5%, except beside narrow peaks and in dips. Those at the Fermi level are averaged over about 0.1 eV, so beside a steep edge they take in its tail.", "The rest of the states lies in shells that aren't named, such as most elements' outer s, or in no orbital, as between the atoms. Most metals' empty p shells aren't projected on, so their neighbours' counts and shares take in part of that weight.", "The d shell of Y is wide enough to take in part of the neighbours' states, so its weight in the filled states and at the Fermi level can be too high.", "These states are calculated without spin–orbit coupling, which would split Sb 5p."], "values": {"filled_shells": {"Y 4d": {"electrons_per_atom": 2.2, "centre_eV": -1.6, "lower_mark_eV": -4.6, "upper_mark_eV": -0.4}, "Zn 3d": {"electrons_per_atom": 9.9, "centre_eV": -7.2, "lower_mark_eV": -7.3, "upper_mark_eV": -7.1}, "Sb 5s": {"electrons_per_atom": 1.5, "centre_eV": -9.94, "lower_mark_eV": -10.1, "upper_mark_eV": -8.5}, "Sb 5p": {"electrons_per_atom": 3.9, "centre_eV": -3.22, "lower_mark_eV": -4.1, "upper_mark_eV": -1.6}}, "states_at_the_fermi_level_per_eV_per_atom": 0.62, "mean_states_per_eV_per_atom_in_ranges_from_the_fermi_level": {"−1.5 to 0 eV": 0.78, "−0.3 to 0 eV": 0.43, "0 to 0.3 eV": 1.12, "0 to 1.5 eV": 0.98}, "shares_at_the_fermi_level_percent": {"Y 4d": 84, "Sb 5p": 1, "Zn 3d": 1, "the rest": 14}, "states_at_the_fermi_level_per_eV_per_atom_of_its_element": {"Y 4d": 0.83, "Zn 3d": 0.021, "Sb 5s": 0.009, "Sb 5p": 0.056}}, "structure": {"cell": {"a": 8.083, "c": 12.848}, "sites": [["Y", "4c", 0, 0, 0], ["Y", "16l", 0.1558, 0.6558, 0.1434], ["Zn", "8h", 0.3643, 0.8643, 0], ["Sb", "4a", 0, 0, 0.25]], "relaxed_in": "r²SCAN", "starting_structure": "a calculated one from the Alexandria database"}, "ground_state": {"method": "r²SCAN", "program": "our DFT code", "energy_above_hull_meV_per_atom": 0, "magnetic_order": "none"}, "notes_on_the_results": {"notes": ["Within 1.5 eV of the Fermi level the density of states, per eV and atom and averaged over about 0.1 eV, is highest (1.38) at −0.85 eV. It stays above half of that from −1.08 to −0.38 eV. Within 1.5 eV of the Fermi level it is lowest (0.39) at −1.20 eV."]}, "run_times": {"this_property": ["Our DFT code, r²SCAN single point with density of states (16 atoms, 6×6×6 k-mesh, 10×10×10 k-mesh for the density of states): 35 s on 16 vCPUs (AMD EPYC)."]}}